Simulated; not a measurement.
{"subject": "A step of wet etching: the Sn–O bond of SnF₃–OSi(OH)₃, attacked in water by H₂O₂, keeping its O–O bond, with 3 further water molecules", "context": "The cluster is a free molecule that stands for one site of a silicate of Sn, with no lattice to hold it. A metal starts with at most four neighbours here, fewer than it has in many solids, and so may react far more easily than its film. Its levels include its uptake of water, which is taken to be fast, so they aren't like for like with a nonmetal's. It can take up only the case's own few waters, which it shares with any second metal, so it may still have too few. The etchant is met in peroxide baths. Clusters and etchants are crossed systematically, so this needn't be a workable etch, and one step's rate isn't a film's etch rate.", "cluster_smiles": "O[Si](O)(O)[O:2][Sn:1]([F])([F])[F]", "etchant_smiles": "[OH:3]O", "numbered_atoms": "1 is the centre, 2 leaves it, and 3 or an atom like it attacks. Protons on N, O, S and halogens are free to move, so the names are of the starting forms.", "total_charge": 0, "method": {"search": "A learned potential (OrbMol-v2), with a correction for the solvent that we fitted to DFT, searched at random for the complexes, intermediates and saddles, with protons passing directly or by way of the other molecules. It kept only paths on which the named etchant breaks the named bond, though a water may bind the centre too, and which leave the cluster's other bonds whole. So an attack by another of the molecules, on another bond or on a capping group may be faster. It also left out structures with a further bridge to a metal, which can be much lower. Most of that search ran on a quicker network that we taught to copy the potential, which then refined the lowest. A second search tried more of the waters on each metal, and other ways of sharing them and their protons, at the minima and saddles of the likelier paths, and a third did so again at those that then seemed to decide the barrier. DFT converged those that seemed clearly lower, and ωB97M-V chose among them. B3LYP-D4 binds each of a metal's ligands about 10 kJ/mol more weakly than ωB97M-V. That, and its liking for H₃O⁺, were then allowed for in choosing those forms, the paths and the side wells. All structures are closed shells, so no path by way of radicals, or of the solid's own electrons and holes, was searched.", "structures_and_vibrations": "B3LYP-D4 in PySCF, in a C-PCM continuum of water with SMD's radii (but at least 2 Å for metals), then converged the lowest candidates, followed each saddle downhill to both its ends by relaxations in short steps, and gave the vibrations, by differences of its forces. Its basis is def2-SVP on H to F, and def2-TZVP on heavier atoms without the main groups' f functions, with diffuse functions on N, chalcogens and halogens. Every structure, vibration and energy here is from DFT or beyond. ", "energies": "Final energies are single points by PySCF, in the def2-TZVPD basis with density fitting, in SMD's continuum of water at 25 °C, with SMD18's radii for Br and I and at least 2 Å for each metal. Elements past Kr have def2's scalar-relativistic core potentials, and there is no other relativity, no spin–orbit coupling and no counterpoise correction. The second continuum is C-PCM, with 1.2 times the van der Waals radii (1.32 Å for H, and at least 2.4 Å for metals) and no surface tensions. The values in a vacuum are on the same structures. There most ions with two or more negative charges don't bind their last electrons, which only the basis holds in. CCSD(T) is a composite estimate of its basis limit in a vacuum, with ωB97M-V's solvation energy added: Hartree–Fock in quadruple zeta, MP2's correlation extrapolated from triple and quadruple zeta (both by PySCF), and Psi4's DLPNO-CCSD(T) less its local MP2 in triple zeta, with its normal cut-offs, but for a tight one on pairs and looser ones on triples. The bases are jun-cc-pV(n+d)Z for H, B to F and Al to Cl, cc-pwCVnZ for the d block, and aug-cc-pwCVnZ less its highest diffuse shell for the heavier p block, with core potentials from Cu on. The d block's outer cores and the heavier p block's d shells are correlated, and other cores are frozen. On 14 small reactions of ours, the local approximation was 0.014 eV (0.6% of their mean size) from canonical CCSD(T) on average, and at most 0.04 eV (3%), and bound every complex a little too weakly.", "charges_and_bond_orders": "Charges, Wiberg's bond orders (both in intrinsic atomic orbitals) and frontier levels are ωB97M-V's in SMD. Atoms are numbered by their lines in that point's own structure, and angles are in degrees.", "free_energies": "A free energy adds to each method's energy the zero-point and thermal terms of a rigid rotor and harmonic oscillator, with Grimme's free-rotor entropy for soft modes, at 1 mol/L. Each state is the lowest arrangement that was found for it, with no symmetry number or entropy of conformers, so values are for one bond. Changes of conformer and of hydrogen bonds, the moves of protons away from an intermediate's centre or within the reactants' and products' complexes, and a metal's uptake of water are all taken to be fast.", "barriers_and_rates": "The barrier is the largest rise in free energy along the path, from the separate reactants, their complex, or any intermediate that is reached before that rise's top. B3LYP-D4, with estimated thermal terms, judges which minima off the path are so reached. But where such a minimum seemed deep enough to raise the barrier, and its way in lay within about 30 kJ/mol of that top, ωB97M-V at 25 °C settles it for all methods. Every method's barrier is along the path that is lowest by ωB97M-V, which needn't be its own lowest. Rates are Eyring's, with no tunnelling or recrossing. The continuum is that of pure water at 25 °C at every temperature, which is a rough stand-in for a hot or concentrated bath, and its own entropy is counted in the energy. Bringing molecules together costs a gas's entropy here, so a barrier from the separate reactants probably grows too fast with temperature, by roughly 15 kJ/mol in 100 K, and these rates give no reliable activation energy."}, "known_errors": "These calculations missed their check against measurements, in every method. On 31 measured rates of molecules in water, ωB97M-V's barriers are 13 kJ/mol (17%) off on average, which is over a hundredfold in rate. It orders 49 of 53 clearly different pairs of molecules' rates rightly, but its differences are about as far off as the measured ones are large. Against 19 etch rates of Si, Ge and their compounds, each taken as one site's barrier, it's 27 kJ/mol (30%) off, and orders only 16 of 21 clear pairs rightly, so it doesn't predict selectivities. Its 22 activation energies are 30 kJ/mol (51%) too low on average. No molecule tested an oxidation, fluoride's attack on Si, or any bond of Si or Ge but Si–O, and nothing tested HfO₂, ZrO₂, a low-k film or any III–V compound but AlN. For metals, ωB97M-V's barriers are 15 kJ/mol (29%) too low on average for eight exchanges on dissolved Al and Ga. Against nine etch rates of metals' oxides they are 44 (54%) too low, and order only 8 of 14 clear pairs rightly. In our own tests, three new searches in place of the one, with an earlier and less thorough way of following them up, moved 102 barriers by 4 kJ/mol (6%) on average, 13 of them by over 10, and by at most 26. Converging and vibrating the structures again in a triple-zeta basis on every atom moved 21 smaller cases' barriers by 1.2 kJ/mol (1.4%) on average, and by at most 4. The forces leave out the grid's response. Adding it, on a finer grid, moved 34 structures' free energies by 0.3 kJ/mol on average (0.4% of a typical barrier), and by at most 3.", "separate_reactants": {"about": "The zero of every level is the cluster alone at 1 mol/L, and the etchant together with its waters at 1 mol/L, each in the continuum. Its metal has taken up no more water there, so the other levels include any that it then binds.", "cluster": {"centre": "Sn6", "centre's_charge": 2.27, "centre's_neighbours": [{"atoms": "Sn6–O5", "group": "O(Si), which leaves", "length_ang": 1.927, "bond_order": 0.73, "charge": -1.01, "hydrogen_bonds_accepted": 0}, {"atoms": "Sn6–F7", "group": "F", "length_ang": 1.927, "bond_order": 0.61, "charge": -0.6, "hydrogen_bonds_accepted": 0, "angle_from_the_leaving_atom": 110}, {"atoms": "Sn6–F8", "group": "F", "length_ang": 1.931, "bond_order": 0.6, "charge": -0.6, "hydrogen_bonds_accepted": 0, "angle_from_the_leaving_atom": 113}, {"atoms": "Sn6–F9", "group": "F", "length_ang": 1.93, "bond_order": 0.6, "charge": -0.6, "hydrogen_bonds_accepted": 0, "angle_from_the_leaving_atom": 115}], "highest_filled_eV": -11.766, "lowest_empty_eV": -1.07}, "etchant_with_its_waters": {"molecules": "H₂O₂ + 3 H₂O", "highest_filled_eV": -10.452}}, "mechanism": "binding first: the metal takes a new group, beside its waters or in place of one, and the bond breaks afterwards", "lowest_path_found": [{"point": "the reactants' complex", "molecules": "SiSnH₇O₆F₃ + H₂O₂ + H₂O", "free_energy_at_25_C_kJ_per_mol": {"ωB97M-V": -110.2, "PBE0-D3(BJ)": -103.0, "r²SCAN-D4": -120.2, "LC-ωPBE-D3(BJ)": -105.1, "ωB97M-V in C-PCM": -111.7}, "energy_without_thermal_terms_by_ωB97M-V_kJ_per_mol": -194.9, "centre": "Sn6", "centre's_charge": 2.11, "centre's_neighbours": [{"atoms": "Sn6–O5", "group": "O(Si), which leaves", "length_ang": 1.992, "bond_order": 0.55, "charge": -1.04, "hydrogen_bonds_accepted": 0}, {"atoms": "Sn6–F7", "group": "F", "length_ang": 1.983, "bond_order": 0.5, "charge": -0.66, "hydrogen_bonds_accepted": 0, "angle_from_the_leaving_atom": 175}, {"atoms": "Sn6–F8", "group": "F", "length_ang": 1.978, "bond_order": 0.51, "charge": -0.66, "hydrogen_bonds_accepted": 0, "angle_from_the_leaving_atom": 92}, {"atoms": "Sn6–F9", "group": "F", "length_ang": 2.003, "bond_order": 0.46, "charge": -0.63, "hydrogen_bonds_accepted": 1, "angle_from_the_leaving_atom": 93}, {"atoms": "Sn6–O12", "group": "OH₂", "length_ang": 2.161, "bond_order": 0.38, "charge": -0.72, "hydrogen_bonds_accepted": 0, "angle_from_the_leaving_atom": 92}, {"atoms": "Sn6–O13", "group": "OH₂", "length_ang": 2.171, "bond_order": 0.36, "charge": -0.71, "hydrogen_bonds_accepted": 0, "angle_from_the_leaving_atom": 88}]}, {"point": "saddle 1", "what": "Between the two ends of its descents, Sn6–O11 forms.", "unstable_mode_per_cm": "48i", "that_mode_mostly_changes": ["Sn6–O11"], "free_energy_at_25_C_kJ_per_mol": {"ωB97M-V": -67.5, "PBE0-D3(BJ)": -50.9, "r²SCAN-D4": -76.4, "LC-ωPBE-D3(BJ)": -56.4, "ωB97M-V in C-PCM": -80.0}, "energy_without_thermal_terms_by_ωB97M-V_kJ_per_mol": -141.2, "centre": "Sn6", "centre's_charge": 2.08, "centre's_neighbours": [{"atoms": "Sn6–O5", "group": "O(Si), which leaves", "length_ang": 1.983, "bond_order": 0.58, "charge": -1.03, "hydrogen_bonds_accepted": 0}, {"atoms": "Sn6–F7", "group": "F", "length_ang": 1.969, "bond_order": 0.52, "charge": -0.64, "hydrogen_bonds_accepted": 0, "angle_from_the_leaving_atom": 169}, {"atoms": "Sn6–F8", "group": "F", "length_ang": 2.0, "bond_order": 0.48, "charge": -0.67, "hydrogen_bonds_accepted": 0, "angle_from_the_leaving_atom": 96}, {"atoms": "Sn6–F9", "group": "F", "length_ang": 2.018, "bond_order": 0.46, "charge": -0.64, "hydrogen_bonds_accepted": 1, "angle_from_the_leaving_atom": 92}, {"atoms": "Sn6–O11", "group": "OH(O)", "length_ang": 2.652, "bond_order": 0.15, "charge": -0.41, "hydrogen_bonds_accepted": 0, "angle_from_the_leaving_atom": 89}, {"atoms": "Sn6–O12", "group": "OH₂", "length_ang": 2.24, "bond_order": 0.32, "charge": -0.71, "hydrogen_bonds_accepted": 0, "angle_from_the_leaving_atom": 88}, {"atoms": "Sn6–O13", "group": "OH₂", "length_ang": 2.266, "bond_order": 0.29, "charge": -0.7, "hydrogen_bonds_accepted": 0, "angle_from_the_leaving_atom": 90}]}, {"point": "intermediate 1", "what": "an intermediate with the bond whole, and a new group other than water on the metal", "molecules": "SiSnH₇O₇F₃ + 2 H₂O", "free_energy_at_25_C_kJ_per_mol": {"ωB97M-V": -102.0, "PBE0-D3(BJ)": -97.1, "r²SCAN-D4": -116.1, "LC-ωPBE-D3(BJ)": -99.5, "ωB97M-V in C-PCM": -110.1}, "energy_without_thermal_terms_by_ωB97M-V_kJ_per_mol": -173.4, "centre": "Sn6", "centre's_charge": 2.1, "centre's_neighbours": [{"atoms": "Sn6–O5", "group": "O(Si), which leaves", "length_ang": 1.995, "bond_order": 0.55, "charge": -1.04, "hydrogen_bonds_accepted": 0}, {"atoms": "Sn6–F7", "group": "F", "length_ang": 1.986, "bond_order": 0.5, "charge": -0.66, "hydrogen_bonds_accepted": 0, "angle_from_the_leaving_atom": 172}, {"atoms": "Sn6–F8", "group": "F", "length_ang": 1.981, "bond_order": 0.5, "charge": -0.67, "hydrogen_bonds_accepted": 0, "angle_from_the_leaving_atom": 92}, {"atoms": "Sn6–F9", "group": "F", "length_ang": 1.981, "bond_order": 0.5, "charge": -0.66, "hydrogen_bonds_accepted": 0, "angle_from_the_leaving_atom": 95}, {"atoms": "Sn6–O10", "group": "OH(O)", "length_ang": 2.2, "bond_order": 0.34, "charge": -0.4, "hydrogen_bonds_accepted": 0, "angle_from_the_leaving_atom": 92}, {"atoms": "Sn6–O12", "group": "OH₂", "length_ang": 2.148, "bond_order": 0.37, "charge": -0.71, "hydrogen_bonds_accepted": 0, "angle_from_the_leaving_atom": 88}]}, {"point": "saddle 2", "what": "Between the two ends of its descents, H24 moves from O11 to O14 and H25 moves from O14 to O5.", "unstable_mode_per_cm": "514i", "that_mode_mostly_changes": ["O14–H25", "O5–H25"], "free_energy_at_25_C_kJ_per_mol": {"ωB97M-V": -85.1, "PBE0-D3(BJ)": -82.5, "r²SCAN-D4": -106.9, "LC-ωPBE-D3(BJ)": -82.9, "ωB97M-V in C-PCM": -90.6}, "energy_without_thermal_terms_by_ωB97M-V_kJ_per_mol": -146.0, "centre": "Sn6", "centre's_charge": 2.08, "centre's_neighbours": [{"atoms": "Sn6–O5", "group": "OH(Si), which leaves", "length_ang": 2.13, "bond_order": 0.39, "charge": -0.93, "hydrogen_bonds_accepted": 0}, {"atoms": "Sn6–F7", "group": "F", "length_ang": 1.986, "bond_order": 0.5, "charge": -0.66, "hydrogen_bonds_accepted": 0, "angle_from_the_leaving_atom": 90}, {"atoms": "Sn6–F8", "group": "F", "length_ang": 1.986, "bond_order": 0.51, "charge": -0.66, "hydrogen_bonds_accepted": 0, "angle_from_the_leaving_atom": 175}, {"atoms": "Sn6–F9", "group": "F", "length_ang": 2.008, "bond_order": 0.46, "charge": -0.64, "hydrogen_bonds_accepted": 1, "angle_from_the_leaving_atom": 87}, {"atoms": "Sn6–O11", "group": "O(O)", "length_ang": 2.073, "bond_order": 0.52, "charge": -0.54, "hydrogen_bonds_accepted": 1, "angle_from_the_leaving_atom": 87}, {"atoms": "Sn6–O12", "group": "OH₂", "length_ang": 2.144, "bond_order": 0.38, "charge": -0.72, "hydrogen_bonds_accepted": 0, "angle_from_the_leaving_atom": 87}], "other_changing_bonds": [{"atoms": "O5–H25", "length_ang": 1.2, "bond_order": 0.42}, {"atoms": "O14–H25", "length_ang": 1.219, "bond_order": 0.41}]}, {"point": "intermediate 2", "what": "an intermediate with the bond whole, and a new group other than water on the metal", "molecules": "SiSnH₇O₇F₃ + 2 H₂O", "free_energy_at_25_C_kJ_per_mol": {"ωB97M-V": -93.2, "PBE0-D3(BJ)": -87.7, "r²SCAN-D4": -111.7, "LC-ωPBE-D3(BJ)": -87.9, "ωB97M-V in C-PCM": -101.9}, "energy_without_thermal_terms_by_ωB97M-V_kJ_per_mol": -163.4, "centre": "Sn6", "centre's_charge": 2.08, "centre's_neighbours": [{"atoms": "Sn6–O5", "group": "OH(Si), which leaves", "length_ang": 2.175, "bond_order": 0.34, "charge": -0.89, "hydrogen_bonds_accepted": 0}, {"atoms": "Sn6–F7", "group": "F", "length_ang": 2.011, "bond_order": 0.46, "charge": -0.64, "hydrogen_bonds_accepted": 1, "angle_from_the_leaving_atom": 86}, {"atoms": "Sn6–F8", "group": "F", "length_ang": 1.973, "bond_order": 0.51, "charge": -0.65, "hydrogen_bonds_accepted": 0, "angle_from_the_leaving_atom": 87}, {"atoms": "Sn6–F9", "group": "F", "length_ang": 1.985, "bond_order": 0.51, "charge": -0.66, "hydrogen_bonds_accepted": 0, "angle_from_the_leaving_atom": 178}, {"atoms": "Sn6–O10", "group": "O(O)", "length_ang": 2.056, "bond_order": 0.55, "charge": -0.57, "hydrogen_bonds_accepted": 0, "angle_from_the_leaving_atom": 88}, {"atoms": "Sn6–O14", "group": "OH₂", "length_ang": 2.146, "bond_order": 0.38, "charge": -0.71, "hydrogen_bonds_accepted": 0, "angle_from_the_leaving_atom": 90}]}, {"point": "saddle 3", "what": "Between the two ends of its descents, Sn6–O5 breaks.", "unstable_mode_per_cm": "74i", "that_mode_mostly_changes": ["O5–Sn6"], "free_energy_at_25_C_kJ_per_mol": {"ωB97M-V": -49.5, "PBE0-D3(BJ)": -32.0, "r²SCAN-D4": -62.8, "LC-ωPBE-D3(BJ)": -34.2, "ωB97M-V in C-PCM": -54.6}, "energy_without_thermal_terms_by_ωB97M-V_kJ_per_mol": -122.9, "centre": "Sn6", "centre's_charge": 2.05, "centre's_neighbours": [{"atoms": "Sn6–O5", "group": "OH(Si), which leaves", "length_ang": 2.7, "bond_order": 0.12, "charge": -0.89, "hydrogen_bonds_accepted": 0}, {"atoms": "Sn6–F7", "group": "F", "length_ang": 1.991, "bond_order": 0.48, "charge": -0.62, "hydrogen_bonds_accepted": 1, "angle_from_the_leaving_atom": 82}, {"atoms": "Sn6–F8", "group": "F", "length_ang": 2.001, "bond_order": 0.48, "charge": -0.67, "hydrogen_bonds_accepted": 0, "angle_from_the_leaving_atom": 139}, {"atoms": "Sn6–F9", "group": "F", "length_ang": 2.027, "bond_order": 0.44, "charge": -0.65, "hydrogen_bonds_accepted": 1, "angle_from_the_leaving_atom": 70}, {"atoms": "Sn6–O11", "group": "O(O)", "length_ang": 2.028, "bond_order": 0.62, "charge": -0.56, "hydrogen_bonds_accepted": 0, "angle_from_the_leaving_atom": 85}, {"atoms": "Sn6–O12", "group": "OH₂", "length_ang": 2.232, "bond_order": 0.33, "charge": -0.69, "hydrogen_bonds_accepted": 0, "angle_from_the_leaving_atom": 62}, {"atoms": "Sn6–O13", "group": "OH₂", "length_ang": 2.241, "bond_order": 0.31, "charge": -0.69, "hydrogen_bonds_accepted": 0, "angle_from_the_leaving_atom": 145}]}, {"point": "the products' complex", "molecules": "SnH₅O₄F₃ + SiH₄O₄ + H₂O", "free_energy_at_25_C_kJ_per_mol": {"ωB97M-V": -94.9, "PBE0-D3(BJ)": -89.0, "r²SCAN-D4": -109.5, "LC-ωPBE-D3(BJ)": -89.7, "ωB97M-V in C-PCM": -96.8}, "energy_without_thermal_terms_by_ωB97M-V_kJ_per_mol": -165.9, "centre": "Sn6", "centre's_charge": 2.1, "centre's_neighbours": [{"atoms": "Sn6–O5", "group": "OH(Si), which leaves", "length_ang": 4.018, "bond_order": 0, "charge": -0.87, "hydrogen_bonds_accepted": 1}, {"atoms": "Sn6–F7", "group": "F", "length_ang": 1.986, "bond_order": 0.5, "charge": -0.66, "hydrogen_bonds_accepted": 0}, {"atoms": "Sn6–F8", "group": "F", "length_ang": 1.984, "bond_order": 0.51, "charge": -0.66, "hydrogen_bonds_accepted": 0}, {"atoms": "Sn6–F9", "group": "F", "length_ang": 1.983, "bond_order": 0.5, "charge": -0.66, "hydrogen_bonds_accepted": 0}, {"atoms": "Sn6–O11", "group": "O(O)", "length_ang": 2.067, "bond_order": 0.52, "charge": -0.53, "hydrogen_bonds_accepted": 1}, {"atoms": "Sn6–O12", "group": "OH₂", "length_ang": 2.158, "bond_order": 0.37, "charge": -0.71, "hydrogen_bonds_accepted": 0}, {"atoms": "Sn6–O13", "group": "OH₂", "length_ang": 2.157, "bond_order": 0.36, "charge": -0.71, "hydrogen_bonds_accepted": 0}]}], "barrier": {"at_25_C_kJ_per_mol": {"ωB97M-V": 60.8, "PBE0-D3(BJ)": 71.0, "r²SCAN-D4": 57.4, "LC-ωPBE-D3(BJ)": 70.9, "ωB97M-V in C-PCM": 57.1}, "range_over_the_methods_kJ_per_mol": 13.9, "that_range_as_percent_of_ωB97M-V's_barrier": 23, "by_ωB97M-V_it_runs": "from the reactants' complex to saddle 3", "its_parts_by_ωB97M-V_kJ_per_mol": {"energy_in_a_vacuum": 58.3, "the_continuum": 13.8, "zero_point_energy": -8.9, "thermal_enthalpy": 2.4, "minus_T_times_entropy": -4.7}, "the_same_rise_by_the_structures'_B3LYP-D4_kJ_per_mol": 71.8}, "rates": [{"celsius": 25, "barrier_by_ωB97M-V_kJ_per_mol": 60.8, "log10_of_the_rate_per_second_with_1_mol_per_L_of_etchant": {"ωB97M-V": 2.1, "PBE0-D3(BJ)": 0.4, "r²SCAN-D4": 2.7, "LC-ωPBE-D3(BJ)": 0.4, "ωB97M-V in C-PCM": 2.8}}, {"celsius": 80, "barrier_by_ωB97M-V_kJ_per_mol": 60.1, "log10_of_the_rate_per_second_with_1_mol_per_L_of_etchant": {"ωB97M-V": 4.0, "PBE0-D3(BJ)": 2.5, "r²SCAN-D4": 4.5, "LC-ωPBE-D3(BJ)": 2.5, "ωB97M-V in C-PCM": 4.5}}], "other_minima": [{"point": "intermediate 3", "what": "an intermediate with the bond whole, and a new group other than water on the metal", "molecules": "SiSnH₆O₇F₃⁻ + H₃O⁺ + H₂O", "free_energy_at_25_C_kJ_per_mol": {"ωB97M-V": -94.4, "PBE0-D3(BJ)": -88.7, "r²SCAN-D4": -112.3, "LC-ωPBE-D3(BJ)": -90.6, "ωB97M-V in C-PCM": -95.4}, "energy_without_thermal_terms_by_ωB97M-V_kJ_per_mol": -168.1, "centre": "Sn6", "centre's_charge": 2.08, "centre's_neighbours": [{"atoms": "Sn6–O5", "group": "O(Si), which leaves", "length_ang": 2.011, "bond_order": 0.54, "charge": -1.05, "hydrogen_bonds_accepted": 0}, {"atoms": "Sn6–F7", "group": "F", "length_ang": 2.016, "bond_order": 0.45, "charge": -0.65, "hydrogen_bonds_accepted": 1, "angle_from_the_leaving_atom": 91}, {"atoms": "Sn6–F8", "group": "F", "length_ang": 1.986, "bond_order": 0.5, "charge": -0.66, "hydrogen_bonds_accepted": 0, "angle_from_the_leaving_atom": 174}, {"atoms": "Sn6–F9", "group": "F", "length_ang": 1.991, "bond_order": 0.49, "charge": -0.67, "hydrogen_bonds_accepted": 0, "angle_from_the_leaving_atom": 94}, {"atoms": "Sn6–O10", "group": "O(O)", "length_ang": 2.109, "bond_order": 0.45, "charge": -0.49, "hydrogen_bonds_accepted": 1, "angle_from_the_leaving_atom": 86}, {"atoms": "Sn6–O14", "group": "OH₂", "length_ang": 2.186, "bond_order": 0.34, "charge": -0.71, "hydrogen_bonds_accepted": 0, "angle_from_the_leaving_atom": 90}]}], "net_reaction": {"about": "That bond's reaction with the neutral reagent, between separate molecules in the continuum with no explicit water, each at 1 mol/L but for water, which is pure. Against eight measured equilibria, ωB97M-V's net reactions are 28 kJ/mol (109%) too favourable for the four in which HF replaces a borate's OH, and 6 (47%) off on average for the rest.", "smiles": "OO + O[Si](O)(O)[O][Sn]([F])([F])[F] >> O[O][Sn]([F])([F])[F] + O[Si](O)(O)O", "free_energy_at_25_C_kJ_per_mol": {"ωB97M-V": 21.3, "PBE0-D3(BJ)": 18.2, "r²SCAN-D4": 12.1, "LC-ωPBE-D3(BJ)": 25.6, "CCSD(T)": 23.9, "ωB97M-V in C-PCM": 26.9}, "energy_without_thermal_terms_by_ωB97M-V_kJ_per_mol": 30.1}, "other_saddles_or_held_points": {"about": "These are the structures' own B3LYP-D4 energies, with no thermal terms, above the reactants' complex. None is on the paths above.", "list": [{"between": ["intermediate 3", "intermediate 2"], "is_a_saddle": true, "energy_kJ_per_mol": 42.1, "changing_bonds_ang": ["O–H 1.20", "O–H 1.22"]}, {"between": ["intermediate 1", "an intermediate with the bond whole, and a new group other than water on the metal"], "is_a_saddle": true, "energy_kJ_per_mol": 48.9, "changing_bonds_ang": ["O–H 1.18", "O–H 1.24"]}, {"between": ["the reactants' complex", "an intermediate with the bond whole, and a new group other than water on the metal"], "is_a_saddle": true, "energy_kJ_per_mol": 84.1, "changing_bonds_ang": ["Sn–O 2.83"]}, {"between": ["the products' complex", "an intermediate with the bond whole, and a new group other than water on the metal"], "is_a_saddle": true, "energy_kJ_per_mol": 91.8, "changing_bonds_ang": ["O–Sn 2.60"]}, {"between": ["the reactants' complex", "the products' complex"], "is_a_saddle": true, "energy_kJ_per_mol": 92.1, "changing_bonds_ang": ["O–Sn 2.59", "Sn–O 2.48"]}]}, "starts_in_the_search": 10233, "series": ["MF₃–OSi(OH)₃, in which what changes is the element M", "SnF₃–OSi(OH)₃ with each etchant"], "structures_ang": {"the separate cluster": ["O 0.607 0.539 -1.526", "Si -0.114 1.095 -0.174", "O 0.739 2.201 0.667", "O -1.532 1.784 -0.575", "O -0.322 -0.248 0.753", "Sn -0.023 -2.138 0.524", "F -0.833 -3.117 1.972", "F 1.844 -2.628 0.525", "F -0.765 -2.884 -1.095", "H 0.845 1.141 -2.247", "H 1.567 1.939 1.098", "H -2.012 2.315 0.078"], "the reactants' complex": ["O -2.398 0.282 -0.506", "Si -1.696 -0.043 0.959", "O -1.364 -1.649 1.115", "O -2.751 0.301 2.163", "O -0.335 0.779 1.038", "Sn 1.503 1.206 0.397", "F 3.371 1.470 -0.213", "F 1.843 2.375 1.956", "F 0.872 2.693 -0.787", "O -0.768 2.048 -2.827", "O -0.827 0.622 -2.648", "O 1.301 -0.137 -1.285", "O 2.213 -0.516 1.513", "O 1.054 -2.419 0.128", "H -3.284 -0.070 -0.687", "H -2.095 -2.279 1.206", "H -3.178 1.171 2.182", "H -0.155 2.339 -2.107", "H -1.501 0.505 -1.922", "H 1.194 -1.085 -1.004", "H 0.524 0.093 -1.883", "H 3.179 -0.583 1.610", "H 1.892 -1.385 1.116", "H 0.132 -2.363 0.473", "H 1.273 -3.356 0.016"], "saddle 1": ["O 0.684 -2.753 -0.094", "Si -0.173 -1.693 -1.018", "O -1.187 -2.488 -2.021", "O 0.959 -0.789 -1.805", "O -1.047 -0.669 -0.148", "Sn -1.252 1.256 0.281", "F -1.087 3.173 0.697", "F -3.243 1.300 0.093", "F -1.682 0.847 2.210", "O 0.670 1.371 3.170", "O 0.932 1.119 1.779", "O 0.694 1.633 -0.762", "O -1.649 1.702 -1.905", "O 1.980 -1.282 1.896", "H 0.234 -3.529 0.276", "H -0.856 -3.241 -2.533", "H 1.709 -1.199 -2.262", "H -0.298 1.188 3.192", "H 1.326 0.187 1.783", "H 0.996 0.810 -1.237", "H 1.389 1.857 -0.117", "H -2.563 1.996 -2.066", "H -1.063 2.347 -2.337", "H 1.597 -1.884 1.220", "H 2.931 -1.259 1.708"], "intermediate 1": ["O 0.366 -1.661 -1.703", "Si 1.216 -1.661 -0.285", "O 2.408 -0.527 -0.292", "O 1.975 -3.094 -0.072", "O 0.197 -1.275 0.881", "Sn -1.598 -0.538 1.343", "F -3.274 0.433 1.781", "F -1.455 -1.191 3.208", "F -2.605 -2.115 0.692", "O -1.816 0.385 -0.642", "O -2.023 -0.446 -1.788", "O -0.619 1.294 1.886", "O 1.518 1.898 0.545", "O -0.296 2.181 -1.447", "H 0.798 -1.906 -2.536", "H 3.158 -0.608 -0.901", "H 1.454 -3.910 -0.117", "H -0.736 3.046 -1.453", "H -1.155 -0.932 -1.867", "H 0.241 1.541 1.400", "H -1.186 2.085 1.905", "H 1.999 1.077 0.275", "H 2.171 2.507 0.923", "H 0.430 2.248 -0.778", "H -1.169 1.169 -0.960"], "saddle 2": ["O 0.050 -2.767 1.414", "Si -0.808 -1.386 1.451", "O -2.383 -1.724 1.689", "O -0.360 -0.353 2.642", "O -0.569 -0.531 0.064", "Sn 0.958 -0.613 -1.419", "F 0.131 -2.242 -2.199", "F 2.492 -0.610 -2.681", "F 2.001 -1.738 -0.124", "O 0.493 1.695 -3.183", "O -0.246 0.623 -2.569", "O 1.795 1.137 -0.505", "O 1.022 1.866 1.808", "O -2.041 1.200 -0.730", "H 0.920 -2.691 0.970", "H -2.818 -2.391 1.136", "H -0.409 -0.616 3.574", "H 0.532 2.370 -2.481", "H -2.948 0.886 -0.891", "H 1.463 1.420 0.432", "H 2.766 1.186 -0.501", "H 0.410 2.617 1.750", "H 0.497 1.128 2.199", "H -1.579 1.220 -1.613", "H -1.370 0.313 -0.233"], "intermediate 2": ["O -0.027 2.441 -2.224", "Si -0.480 2.116 -0.699", "O -2.078 1.807 -0.528", "O -0.115 3.343 0.301", "O 0.259 0.709 -0.221", "Sn 0.474 -1.119 -1.380", "F 1.123 0.059 -2.875", "F 2.249 -1.302 -0.539", "F 0.753 -2.768 -2.449", "O -1.454 -0.829 -2.034", "O -2.403 -0.895 -0.945", "O 0.755 -2.043 2.596", "O 1.150 0.599 2.076", "O -0.385 -2.234 0.241", "H 0.407 1.708 -2.712", "H -2.745 2.434 -0.848", "H 0.745 3.785 0.224", "H 0.185 -2.264 3.352", "H -2.493 0.058 -0.702", "H 1.088 -0.347 2.360", "H 1.531 -2.623 2.676", "H 0.665 0.660 0.780", "H 2.094 0.825 2.095", "H 0.031 -2.163 1.158", "H -1.326 -1.957 0.299"], "saddle 3": ["O 0.539 -1.388 2.568", "Si -0.920 -0.955 1.981", "O -1.748 -2.160 1.250", "O -1.902 -0.530 3.212", "O -0.615 0.265 0.918", "Sn 1.233 -0.157 -1.004", "F 2.307 -0.785 0.550", "F 2.779 0.793 -1.848", "F 0.141 -1.842 -0.731", "O -0.426 1.819 -2.399", "O -0.233 0.400 -2.290", "O 1.237 1.813 0.046", "O 2.108 -1.660 -2.418", "O -2.372 1.726 -0.440", "H 1.307 -1.266 1.972", "H -1.348 -2.394 0.391", "H -1.575 0.094 3.877", "H -1.147 1.964 -1.739", "H -3.183 1.293 -0.754", "H 0.696 1.712 0.855", "H 2.121 2.121 0.312", "H 1.977 -2.593 -2.175", "H 3.052 -1.543 -2.623", "H -2.672 2.522 0.029", "H -1.357 0.748 0.458"], "the products' complex": ["O 2.733 0.488 0.780", "Si 1.528 1.365 1.435", "O 0.669 2.279 0.409", "O 2.178 2.414 2.502", "O 0.420 0.349 2.147", "Sn -2.151 -0.637 -0.780", "F -3.774 0.473 -1.058", "F -2.201 -1.432 -2.597", "F -3.235 -2.102 0.001", "O -0.030 0.655 -2.386", "O -0.892 0.926 -1.272", "O -0.464 -1.872 -0.244", "O -1.997 0.234 1.187", "O 1.777 -1.053 -1.254", "H 2.492 -0.125 0.042", "H 0.054 1.808 -0.215", "H 2.879 2.117 3.100", "H -0.529 0.995 -3.151", "H 0.726 -0.461 2.585", "H -0.594 -2.825 -0.392", "H 0.440 -1.623 -0.636", "H -2.634 -0.089 1.848", "H -1.080 0.239 1.614", "H 2.318 -1.680 -1.759", "H 1.366 -0.445 -1.905"], "intermediate 3": ["O 2.360 -0.766 1.056", "Si 2.289 0.583 0.103", "O 2.533 1.957 0.965", "O 3.525 0.410 -0.959", "O 0.830 0.564 -0.575", "Sn -0.913 1.541 -0.348", "F -0.050 2.844 0.926", "F -2.674 2.380 0.025", "F -0.623 2.738 -1.912", "O -1.733 0.028 -1.567", "O -3.132 -0.215 -1.330", "O -0.712 -2.189 -1.229", "O -0.027 -1.970 1.240", "O -1.359 0.310 1.403", "H 3.179 -0.994 1.520", "H 1.712 2.462 1.144", "H 3.773 1.171 -1.505", "H -1.165 -1.220 -1.402", "H -3.548 0.236 -2.087", "H -1.386 -2.879 -1.367", "H -0.439 -2.209 -0.243", "H -0.133 -2.695 1.875", "H 0.917 -1.665 1.282", "H -0.918 -0.593 1.410", "H -2.306 0.171 1.576"]}, "run_times": ["search by a learned potential (OrbMol-v2) plus a model of solvation (25 atoms): 793 s on 32 vCPUs (AMD EPYC).", "convergence of saddles, with the descents to their ends, by B3LYP-D4 in C-PCM water, in PySCF, 8 runs (25 atoms): 355 to 1,455 s each on 16 vCPUs (AMD EPYC, Intel Xeon).", "relaxation of the lowest candidates by B3LYP-D4 in C-PCM water, in PySCF, 6 runs (25 atoms): 329 to 671 s each on 16 vCPUs (AMD EPYC, Intel Xeon).", "search by a learned potential (OrbMol-v2) plus a model of solvation, 5 runs (12 to 25 atoms): 112 to 2,019 s each on 16 vCPUs (AMD EPYC).", "vibrations by B3LYP-D4 in C-PCM water, in PySCF, 9 runs (25 atoms): 532 to 836 s each on 32 vCPUs (AMD EPYC, Intel Xeon).", "def2-TZVPD single points in PySCF, in four functionals in SMD water, and in ωB97M-V also in C-PCM and a vacuum, 12 runs (25 atoms): 484 to 1,150 s each on 8 vCPUs (AMD EPYC, Intel Xeon).", "relaxation of the lowest candidates by B3LYP-D4 in C-PCM water, in PySCF (12 atoms): 286 s on 8 vCPUs (Intel Xeon).", "vibrations by B3LYP-D4 in C-PCM water, in PySCF (12 atoms): 131 s on 16 vCPUs (AMD EPYC).", "relaxation of the lowest candidates by B3LYP-D4 in C-PCM water, in PySCF, 4 runs (4 to 13 atoms): 19 to 130 s each on 4 vCPUs (AMD EPYC).", "vibrations by B3LYP-D4 in C-PCM water, in PySCF, 4 runs (4 to 13 atoms): 13 to 184 s each on 4 vCPUs (AMD EPYC, Intel Xeon).", "search by a learned potential (OrbMol-v2) plus a model of solvation, 3 runs (4 to 9 atoms): 20 to 208 s each on 4 vCPUs (AMD EPYC).", "def2-TZVPD single points in PySCF, in four functionals in SMD water, and in ωB97M-V also in C-PCM and a vacuum, 5 runs (4 to 13 atoms): 22 to 250 s each on 4 vCPUs (AMD EPYC, Intel Xeon)."]}